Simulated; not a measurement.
{"formula": "Ba3SrNb2O9", "space_group": "P-3m1", "property": "vacancy", "of": {"defect": "O vacancy", "charge": 0}, "method": {"name": "r²SCAN supercell, relaxed in a fixed cell", "program": "dft", "known_error": "In 25 pure metals the vacancy's energy was 0.3 eV from the measured one on average and up to 1.1 eV off, and O's in twelve oxides 0.8 eV and up to 1.9; no alloy or metallic compound was checked, and of magnetic compounds only two oxides, whose O vacancies were 0.3 and 0.9 eV too high."}, "notes": ["Only the neutral defect was calculated, though in a crystal with a gap a charged one may cost less.", "An element's sites are numbered in the order in which the structure lists them.", "The remaining notes are on the crystal's structure and ground state.", "A real form can lie above another if it is made at high pressure or temperature. DFT can also misrank two forms, as r²SCAN puts rutile above anatase, and hcp Co above bcc.", "In a wide-gap oxide of Ti, V, Nb, Ta, Mo or W, the gap in r²SCAN is typically 0 to 15% below the measured edge of absorption, by our tests."], "values": {"formation_energy_with_its_atom_put_in_its_element_eV": null, "element_as": null, "change_of_net_moment_muB": null}, "structure": {"cell": {"a": 5.958, "c": 7.643}, "sites": [["Ba", "1a", 0, 0, 0], ["Ba", "2d", "1/3", "2/3", 0.2972], ["Sr", "1b", 0, 0, 0.5], ["Nb", "2d", "1/3", "2/3", 0.8322], ["O", "3e", 0.5, 0, 0], ["O", "6i", 0.1771, 0.8229, 0.7023]], "relaxed_in": "r²SCAN", "starting_structure": "a calculated one from the Materials Project"}, "ground_state": {"method": "r²SCAN", "program": "dft", "energy_above_hull_meV_per_atom": 8, "magnetic_order": "none"}, "notes_on_the_results": {"notes": ["Its energy isn't settled. The crystal itself has a lower form, into which the defect lets it relax. With the atom put back, the supercell of 90 atoms relaxes to 7 meV per atom under the crystal, or 0.60 eV in all. There O has moved furthest, by 0.45 Å, and to within 0.1 Å the space group is C2/c. In a supercell of 90 atoms that repeats every 10.3 Å, the calculation gave 6.12 eV for the vacancy on O2, against O₂ molecules. The vacancy is set against the supercell relaxed without it, which lies 0.60 eV under the undistorted crystal. A lone vacancy's energy in this crystal may be very different, so nothing here counts as a value. A learned potential (PET-OMat) finds the crystal itself ready to distort, as DFT does, so DFT started from the undistorted crystal. Other minima weren't looked for, and one may be lower.", "The remaining notes are on the crystal's structure and ground state.", "The crystal lies 8 meV per atom above another structure of this formula, a measured one (COD 2020161) in space group P6_3/m."]}, "run_times": {"this_property": ["The learned potential PET-OMat, relaxations of a supercell with a vacancy (89 atoms, 2 defect positions): 1.9 min on 16 vCPUs (Intel Xeon).", "r²SCAN relaxation in a fixed cell, 3 runs (2×2×2 k-mesh): from 58 s (89 atoms, 8 steps) to 82 s (90 atoms, 9 steps) on 16 vCPUs (AMD EPYC), summing to 3.7 min.", "r²SCAN single point, 6 runs: from 46 s to 2.4 min (both of those: 89 atoms, 2×2×2 k-mesh, spin-polarised) on 16 vCPUs (AMD EPYC), summing to 7.9 min.", "r²SCAN single point, 2 runs (15 atoms): 8 s (48 k-points) and 11 s (108 k-points) on 4 vCPUs (AMD EPYC).", "Together these used 3.6 vCPU-hours.", "Its runs, timed or not, include those on the perfect crystal, but not any shared ones behind its element's energy."]}}